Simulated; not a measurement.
{"formula": "USeS", "space_group": "Pnma", "property": "Bader charges", "method": {"name": "r²SCAN, with Bader's analysis of the density", "program": "our DFT code", "known_error": "In our tests on over 100 crystals, our DFT code's and VASP's mean charges of an element differed by 0.01 e in the median, and by about 0.3 e at most, in perchlorates, where our DFT code's match a calculation with all the electrons."}, "notes": ["A Bader charge is not an oxidation state: in a salt it's usually smaller, and in an alloy it also counts how the atoms share the space.", "Our own script averages the atoms' charges, and gives any maximum of the density on a bond between two like atoms of a non-metal or metalloid to those atoms.", "Electrons between the atoms, as in an electride, count as an atom's unless the density has a maximum there.", "The values leave out spin–orbit coupling.", "The remaining notes are on the crystal's structure and ground state.", "A partly filled 5f shell has several states in r²SCAN, and a calculation can end in one that is up to 0.1 eV per atom above the lowest, with another gap and another ranking of the magnetic orders.", "The ground state's moments on uranium are the spins alone, without the orbital moments that spin–orbit coupling brings. The real moments on uranium, and their order, may be quite different, or they may vanish.", "r²SCAN puts the filled 5f levels of uranium too high and the empty ones too low, which can close a gap, and then makes its magnetic order unreliable.", "r²SCAN can give a metal moments that are too large, or that the real one lacks, and can choose the wrong order."], "caution": "The crystal's structure or ground state is in some doubt; see the notes after the results.", "structure": {"cell": {"a": 7.383, "b": 4.183, "c": 8.667}, "sites": [["U", "4c", 0.2309, 0.25, 0.1245], ["Se", "4c", 0.4698, 0.25, 0.835], ["S", "4c", 0.3563, 0.25, 0.432]], "relaxed_in": "r²SCAN", "starting_structure": "a calculated one from the Materials Project"}, "values": {"mean_charges_e": {"U": 2.08, "Se": -1.01, "S": -1.07}, "mean_basin_volumes_Å3": {"U": 19.2, "Se": 26.5, "S": 21.2}}, "ground_state": {"method": "r²SCAN", "program": "our DFT code", "energy_above_hull_meV_per_atom": 0, "magnetic_order": "ferromagnetic", "kind_of_order_is_decided_in_this_method": false}, "notes_on_the_results": {"notes": ["The remaining notes are on the crystal's structure and ground state.", "Learned potentials relaxed some other structures of this formula and put them higher, and DFT didn't calculate them, so one may still be lower.", "The magnetic order is undecided, since the lowest states are too close to rank with confidence.", "The gap depends on the order: in r²SCAN and on the same k-points, another state, with opposed spins and no net moment, has a gap of 0.21 eV.", "The ground state's bands, in r²SCAN, touch or overlap only slightly, and that functional can close a real gap.", "Spin–orbit coupling takes the ground state's density of states at the Fermi level from 0.02 to 0.06 per eV per atom."]}, "run_times": {"this_property": ["Our DFT code, r²SCAN single point with Bader charges (12 atoms, 360 k-points, spin-polarised): 84 s on 16 vCPUs (AMD EPYC)."]}}